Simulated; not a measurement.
{"series": "added X (10.3 per nm², or 1 for each (1×1) cell of the unreconstructed face), on bare NbN(100)", "what_changes": "the halogen X", "about": "These values are gathered from the members' own records, and the series may have further members that aren't given here. A pair of members is compared in the methods that have both. The methods disagree on it if two put it in opposite orders, each by more than any stated margin, and it's otherwise too close to tell if one is within that margin. Signs are counted likewise. A percentage is null where the mean size is within the margin. Agreement between methods doesn't show that they're right.", "quantities": [{"quantity": "the mean energy of 1/2 X₂(g) → X(surface), in eV", "methods_and_checks": ["r²SCAN+rVV10, on the lowest structures that a search on learned potentials and DFT's relaxations found. A mean or a change counts from the starting surface. RPBE and rev-vdW-DF2 are single points on the r²SCAN+rVV10 structures and lattice, and of those only rev-vdW-DF2 has dispersion. The cell keeps the untreated lattice, so a modified layer can be strained. Energies have no zero-point, thermal or spin–orbit terms, and none is a barrier. These values haven't been checked against measurements."], "members": [{"member": "F", "note": "Back bonds broken in the cell: 5. Added atoms that lie beneath a neighbour: 0. Atoms other than H, N, O, S and halogens that lie over 1.2 Å from the starting places that they best match: 1 Nb (up to 5.4 Å; 1 lifted by over 1.5 Å, and at most 2.3). New bonds among the surface's own atoms: 1 Nb–N. Its own record lists a doubt.", "r²SCAN+rVV10": -4.28, "RPBE": -3.73, "rev-vdW-DF2": -3.99}, {"member": "Cl", "note": "Back bonds broken in the cell: 5. Added atoms that lie beneath a neighbour: 0. Atoms other than H, N, O, S and halogens that lie over 1.2 Å from the starting places that they best match: 1 Nb (up to 5.4 Å; 1 lifted by over 1.5 Å, and at most 2.5). New bonds among the surface's own atoms: 1 Nb–N. Its own record lists a doubt.", "r²SCAN+rVV10": -2.29, "RPBE": -1.63, "rev-vdW-DF2": -2.05}, {"member": "Br", "note": "Back bonds broken in the cell: 5. Added atoms that lie beneath a neighbour: 0. Atoms other than H, N, O, S and halogens that lie over 1.2 Å from the starting places that they best match: 1 Nb (up to 5.4 Å; 1 lifted by over 1.5 Å, and at most 2.5). New bonds among the surface's own atoms: 1 Nb–N. Its own record lists a doubt.", "r²SCAN+rVV10": -1.8, "RPBE": -1.07, "rev-vdW-DF2": -1.58}, {"member": "I", "note": "Back bonds broken in the cell: 5. Added atoms that lie beneath a neighbour: 3. Atoms other than H, N, O, S and halogens that lie over 1.2 Å from the starting places that they best match: 1 Nb (up to 6.7 Å; 1 lifted by over 1.5 Å, and at most 4.7). Its own record lists a doubt.", "r²SCAN+rVV10": -1.23, "RPBE": -0.64, "rev-vdW-DF2": -1.05}], "agreement": {"margin": 0.03, "all methods": {"on_each_member's_sign": {"agree": 4, "disagree": 0}, "on_each_pair's_order": {"agree": 6, "disagree": 0}}, "RPBE against r²SCAN+rVV10": {"on_each_member's_sign": {"agree": 4, "disagree": 0}, "on_each_pair's_order": {"agree": 6, "disagree": 0}, "mean_difference": 0.633, "mean_absolute_difference_as_percent_of_the_mean_size": 26.4, "mean_absolute_difference_in_changes_between_members_as_percent_of_their_mean_size": 6.3}, "rev-vdW-DF2 against r²SCAN+rVV10": {"on_each_member's_sign": {"agree": 4, "disagree": 0}, "on_each_pair's_order": {"agree": 6, "disagree": 0}, "mean_difference": 0.233, "mean_absolute_difference_as_percent_of_the_mean_size": 9.7, "mean_absolute_difference_in_changes_between_members_as_percent_of_their_mean_size": 3.6}}}, {"quantity": "the change of the work function, in eV", "methods_and_checks": ["r²SCAN+rVV10, on the lowest structures that a search on learned potentials and DFT's relaxations found. A mean or a change counts from the starting surface. RPBE and rev-vdW-DF2 are single points on the r²SCAN+rVV10 structures and lattice, and of those only rev-vdW-DF2 has dispersion. The cell keeps the untreated lattice, so a modified layer can be strained. Energies have no zero-point, thermal or spin–orbit terms, and none is a barrier. These values haven't been checked against measurements. A rebuilt layer's shift of levels depends on the structure that its search ended in, which all the methods share. In 76 such layers a second search moved it by a mean 22% (0.24 eV) in r²SCAN+rVV10, and by up to 2 eV, with a change of sign. It moved 78 plain overlayers' shifts by a mean 4%, and seven of those by 0.05 to 0.5 eV."], "members": [{"member": "F", "note": "Its own record lists a doubt.", "r²SCAN+rVV10": 2.86, "RPBE": 2.8, "rev-vdW-DF2": 2.6}, {"member": "Cl", "note": "Its own record lists a doubt.", "r²SCAN+rVV10": 2.87, "RPBE": 2.81, "rev-vdW-DF2": 2.52}, {"member": "Br", "note": "Its own record lists a doubt.", "r²SCAN+rVV10": 2.65, "RPBE": 2.54, "rev-vdW-DF2": 2.26}, {"member": "I", "note": "Its own record lists a doubt.", "r²SCAN+rVV10": 1.94, "RPBE": 1.92, "rev-vdW-DF2": 1.6}], "agreement": {"margin": 0.03, "all methods": {"on_each_member's_sign": {"agree": 4, "disagree": 0}, "on_each_pair's_order": {"agree": 5, "disagree": 0, "too_close_to_tell": 1}}, "RPBE against r²SCAN+rVV10": {"on_each_member's_sign": {"agree": 4, "disagree": 0}, "on_each_pair's_order": {"agree": 5, "disagree": 0, "too_close_to_tell": 1}, "mean_difference": -0.0625, "mean_absolute_difference_as_percent_of_the_mean_size": 2.4, "mean_absolute_difference_in_changes_between_members_as_percent_of_their_mean_size": 9.0}, "rev-vdW-DF2 against r²SCAN+rVV10": {"on_each_member's_sign": {"agree": 4, "disagree": 0}, "on_each_pair's_order": {"agree": 5, "disagree": 0, "too_close_to_tell": 1}, "mean_difference": -0.335, "mean_absolute_difference_as_percent_of_the_mean_size": 13.0, "mean_absolute_difference_in_changes_between_members_as_percent_of_their_mean_size": 13.3}}}, {"quantity": "the energy to take off NbX(g), in eV", "methods_and_checks": ["r²SCAN+rVV10. Each value is one local removal from the lowest structure that a search found, with ligands from within 5 Å. What stays behind was only relaxed, so a value is an upper bound, and can jump by several eV between members with the atom that was within reach and how well its hole heals. All the methods share those structures, so their agreement doesn't make such a jump a trend in etching. None has been checked against a measurement. RPBE and rev-vdW-DF2 are single points on the r²SCAN+rVV10 structures and lattice, and of those only rev-vdW-DF2 has dispersion. The cell keeps the untreated lattice, so a modified layer can be strained. Energies have no zero-point, thermal or spin–orbit terms, and none is a barrier."], "members": [{"member": "F", "note": "Bonds cut: 1 Nb–N and 4 Nb–F. It had 1 of its 1 ligand already. Its own record lists a doubt.", "r²SCAN+rVV10": 7.6, "RPBE": 6.42, "rev-vdW-DF2": 7.83}, {"member": "Cl", "note": "Bonds cut: 5 Nb–N and 2 Nb–Cl. It had 1 of its 1 ligand, but by the net change it left 1 of those behind, and took 1 from other atoms. Its own record lists a doubt.", "r²SCAN+rVV10": 7.02, "RPBE": 5.44, "rev-vdW-DF2": 7.51}, {"member": "Br", "note": "Bonds cut: 5 Nb–N. It had 1 of its 1 ligand already. Its own record lists a doubt.", "r²SCAN+rVV10": 6.87, "RPBE": 5.01, "rev-vdW-DF2": 7.42}], "agreement": {"margin": 0.03, "all methods": {"on_each_member's_sign": {"agree": 3, "disagree": 0}, "on_each_pair's_order": {"agree": 3, "disagree": 0}}, "RPBE against r²SCAN+rVV10": {"on_each_member's_sign": {"agree": 3, "disagree": 0}, "on_each_pair's_order": {"agree": 3, "disagree": 0}, "mean_difference": -1.54, "mean_absolute_difference_as_percent_of_the_mean_size": 21.5, "mean_absolute_difference_in_changes_between_members_as_percent_of_their_mean_size": 93.2}, "rev-vdW-DF2 against r²SCAN+rVV10": {"on_each_member's_sign": {"agree": 3, "disagree": 0}, "on_each_pair's_order": {"agree": 3, "disagree": 0}, "mean_difference": 0.423, "mean_absolute_difference_as_percent_of_the_mean_size": 5.9, "mean_absolute_difference_in_changes_between_members_as_percent_of_their_mean_size": 43.8}}}, {"quantity": "the energy to take off NbX₅(g), in eV", "methods_and_checks": ["r²SCAN+rVV10. Each value is one local removal from the lowest structure that a search found, with ligands from within 5 Å. What stays behind was only relaxed, so a value is an upper bound, and can jump by several eV between members with the atom that was within reach and how well its hole heals. All the methods share those structures, so their agreement doesn't make such a jump a trend in etching. None has been checked against a measurement. RPBE and rev-vdW-DF2 are single points on the r²SCAN+rVV10 structures and lattice, and of those only rev-vdW-DF2 has dispersion. The cell keeps the untreated lattice, so a modified layer can be strained. Energies have no zero-point, thermal or spin–orbit terms, and none is a barrier."], "members": [{"member": "F", "note": "Bonds cut: 1 Nb–N and 4 Nb–F. It had 5 of its 5 ligands already. With the rest in its lowest known form it would be 3.39 eV in r²SCAN+rVV10. Its own record lists a doubt.", "r²SCAN+rVV10": 3.67, "RPBE": 1.46, "rev-vdW-DF2": 3.11}, {"member": "Cl", "note": "Bonds cut: 1 Nb–N and 4 Nb–Cl. It had 5 of its 5 ligands already. With the rest in its lowest known form it would be 3.51 eV in r²SCAN+rVV10. Its own record lists a doubt.", "r²SCAN+rVV10": 3.83, "RPBE": 0.68, "rev-vdW-DF2": 3.52}, {"member": "Br", "note": "Bonds cut: 1 Nb–N and 4 Nb–Br. It had 5 of its 5 ligands already. With the rest in its lowest known form it would be 2.59 eV in r²SCAN+rVV10. Its own record lists a doubt.", "r²SCAN+rVV10": 2.95, "RPBE": -0.5, "rev-vdW-DF2": 2.73}, {"member": "I", "note": "Bonds cut: 4 Nb–I. It had 5 of its 5 ligands, but by the net change it left 1 of those behind, and took 1 from other atoms. Its own record lists a doubt.", "r²SCAN+rVV10": 2.07, "RPBE": -0.35, "rev-vdW-DF2": 1.99}], "agreement": {"margin": 0.03, "all methods": {"on_each_member's_sign": {"agree": 2, "disagree": 2}, "on_each_pair's_order": {"agree": 4, "disagree": 2}}, "RPBE against r²SCAN+rVV10": {"on_each_member's_sign": {"agree": 2, "disagree": 2}, "on_each_pair's_order": {"agree": 4, "disagree": 2}, "mean_difference": -2.81, "mean_absolute_difference_as_percent_of_the_mean_size": 89.7, "mean_absolute_difference_in_changes_between_members_as_percent_of_their_mean_size": 74.2}, "rev-vdW-DF2 against r²SCAN+rVV10": {"on_each_member's_sign": {"agree": 4, "disagree": 0}, "on_each_pair's_order": {"agree": 6, "disagree": 0}, "mean_difference": -0.293, "mean_absolute_difference_as_percent_of_the_mean_size": 9.3, "mean_absolute_difference_in_changes_between_members_as_percent_of_their_mean_size": 25.5}}}]}